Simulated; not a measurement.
{"material": "amorphous Dy₀.₇La₀.₃O₁.₅ on 4H-SiC", "family": "amorphous insulators on GaN and silicon carbide", "design": {"channel": "4H-SiC", "host": "Dy", "guest": "La", "share": 0.3, "nitrogen": 0}, "what": "one cell of amorphous Dy₀.₇La₀.₃O₁.₅", "formula": "Dy28La12O60", "method": "Quenched from the melt with the learned potential PET-MAD, which also gave the vibrations, and relaxed with its cell in r²SCAN (our DFT code). The gap with vibrations is from one snapshot, so its difference from the gap at rest is noisy. A gap is at Γ. It passes over one filled level for every 20 anions, and up to as many empty ones that are spread over fewer than ten atoms. The optical permittivity is from r²SCAN in VASP.", "check_against_measurements": {"summary": "Barriers for holes were compared with 18 photoemission values from three groups, mostly of simple oxides on GaN. A change of insulator within one group's values was 0.63 eV off, against 1.03 eV for predicting no change, but among the metal oxides alone it was hardly better than predicting no change. Barriers for electrons failed the same check (1.6 eV off, no better than no change), and oxynitrides, the interface's own dipole and the other properties are unchecked.", "properties": {"barrier for holes": {"bar": "missed, with an error in a change of 0.63 eV, where 0.5 was allowed and predicting no change gives 1.03", "least_change_taken_as_resolved": "0.65 eV"}}, "failed": {"barrier for electrons": "an error in a change of 1.63 eV, against a bar of 0.50 and 1.60 for predicting no change"}}, "known_limit": "Against 12 measured cases on GaN and SiC, ten of this method's conduction edges were within about 0.8 eV, as often high as low. MgO's was about 3 eV too low, and that of an oxide of Al and Ti 1.5 eV too high. So a change in the barrier for electrons between insulators was no better than predicting none. Where our DFT code holds a lanthanide's 4f shell in the core, it uses pslibrary's PAW files with an added f projector. That projector was set by agreement with VASP, so a repeat in VASP isn't wholly independent.", "caveats": ["The learned potential treated Dy as Y. DFT has Dy with its 4f shell in the core, so the edges leave out any 4f levels.", "By our own rule, a cell is partly crystallised if its cations' strongest Bragg peak is over half a perfect crystal's. Glassy ones have 0.15 to 0.4 of it, and some lie between.", "The hybrid's gaps of these glasses can miss those of real films by about 2 eV either way. Silica's is 9.9 eV against a measured 8.9 (Afanas'ev and Stesmans, 2000), and MgO's barriers on GaN are 2.3 eV for holes and 0.1 for electrons, against a measured 1.2 and 2.8 (Supardan and colleagues, 2019)."], "quench_ps": 13.8, "partly_crystallised": false, "density_g_cm3": 7.645, "optical_permittivity_zz": 3.973, "gap_ev": {"r2scan": 3.99, "hse06": 4.974, "dielectric_dependent_pbe0": 5.722, "dielectric_dependent_pbe0_with_vibrations": 5.511}, "cations": {"Dy": {"anions_around": 6.286, "median_bond_angstrom": 2.277}, "La": {"anions_around": 6.75, "median_bond_angstrom": 2.466}}, "largest_force_left_ev_angstrom": 0.17, "structure_from_learned_potential": {"lattice_angstrom": [[11.639, 0.0, 0.0], [0.0, 11.639, 0.0], [0.0, 0.0, 11.639]], "sites_fractional": [["Dy", 0.9855, 0.6008, 0.8268], ["Dy", 0.3728, 0.8647, 0.5976], ["Dy", 0.6223, 0.019, 0.4121], ["La", 0.1916, 0.5491, 0.0647], ["Dy", 0.3966, 0.5503, 0.2928], ["O", 0.7692, 0.4338, 0.4048], ["O", 0.5731, 0.4888, 0.0886], ["Dy", 0.3277, 0.6369, 0.7837], ["O", 0.8322, 0.0911, 0.827], ["O", 0.7999, 0.95, 0.0638], ["O", 0.2816, 0.0617, 0.9688], ["O", 0.78, 0.9573, 0.3194], ["O", 0.3582, 0.7746, 0.9151], ["Dy", 0.5048, 0.1706, 0.7395], ["O", 0.2767, 0.9036, 0.1995], ["O", 0.4331, 0.2005, 0.4424], ["O", 0.9786, 0.8253, 0.255], ["O", 0.7092, 0.5872, 0.8188], ["La", 0.0369, 0.1331, 0.5214], ["O", 0.5128, 0.3479, 0.6252], ["La", 0.8692, 0.8087, 0.4393], ["O", 0.5535, 0.9587, 0.2438], ["Dy", 0.6535, 0.3075, 0.5079], ["O", 0.9429, 0.5341, 0.9928], ["Dy", 0.6924, 0.7262, 0.6825], ["O", 0.2989, 0.4722, 0.4282], ["Dy", 0.3406, 0.3382, 0.5549], ["Dy", 0.425, 0.8238, 0.2864], ["O", 0.2063, 0.9925, 0.5884], ["O", 0.0526, 0.4865, 0.4693], ["O", 0.5378, 0.4344, 0.3483], ["O", 0.1191, 0.5814, 0.2503], ["O", 0.7029, 0.8742, 0.7915], ["La", 0.8516, 0.2811, 0.3027], ["O", 0.8247, 0.6558, 0.572], ["Dy", 0.6922, 0.8363, 0.1727], ["Dy", 0.6792, 0.539, 0.2673], ["La", 0.1589, 0.1598, 0.1099], ["O", 0.9881, 0.4453, 0.7226], ["O", 0.41, 0.9955, 0.7272], ["Dy", 0.7396, 0.5085, 0.9896], ["O", 0.3372, 0.6619, 0.1429], ["O", 0.9344, 0.9679, 0.5907], ["O", 0.0991, 0.7315, 0.0602], ["O", 0.4941, 0.7434, 0.7003], ["Dy", 0.1633, 0.3713, 0.7799], ["Dy", 0.8834, 0.4846, 0.5463], ["Dy", 0.7631, 0.0013, 0.667], ["O", 0.0659, 0.0856, 0.3156], ["O", 0.0481, 0.3216, 0.2075], ["Dy", 0.1491, 0.4, 0.3384], ["O", 0.576, 0.3061, 0.8619], ["O", 0.693, 0.8798, 0.5415], ["Dy", 0.2287, 0.0765, 0.7713], ["O", 0.8175, 0.4413, 0.1669], ["O", 0.5445, 0.6842, 0.2428], ["O", 0.8746, 0.1835, 0.124], ["O", 0.9523, 0.7713, 0.772], ["O", 0.2701, 0.4868, 0.6629], ["Dy", 0.0794, 0.8515, 0.6489], ["Dy", 0.5194, 0.8853, 0.849], ["La", 0.4449, 0.3607, 0.0049], ["O", 0.1244, 0.9267, 0.8269], ["O", 0.5465, 0.8467, 0.0374], ["O", 0.4349, 0.9382, 0.4404], ["O", 0.4484, 0.5287, 0.8876], ["Dy", 0.9298, 0.002, 0.2025], ["La", 0.7182, 0.1558, 0.9926], ["Dy", 0.4922, 0.6668, 0.0404], ["La", 0.4503, 0.0373, 0.0827], ["O", 0.2382, 0.7401, 0.6529], ["O", 0.1946, 0.2508, 0.4601], ["O", 0.7413, 0.397, 0.6545], ["O", 0.662, 0.2009, 0.3465], ["O", 0.5482, 0.2172, 0.1019], ["O", 0.739, 0.6725, 0.0758], ["O", 0.3223, 0.2454, 0.741], ["O", 0.0786, 0.761, 0.471], ["O", 0.5538, 0.0664, 0.8993], ["Dy", 0.955, 0.3495, 0.047], ["Dy", 0.1534, 0.7685, 0.2815], ["Dy", 0.2057, 0.8738, 0.998], ["La", 0.2831, 0.0775, 0.3888], ["O", 0.8118, 0.3302, 0.9259], ["O", 0.1313, 0.3242, 0.9671], ["O", 0.0548, 0.9957, 0.0543], ["O", 0.0791, 0.2035, 0.7209], ["O", 0.3135, 0.7115, 0.3936], ["O", 0.3293, 0.4106, 0.1791], ["Dy", 0.4886, 0.2689, 0.2776], ["Dy", 0.1951, 0.608, 0.5174], ["O", 0.8784, 0.251, 0.5183], ["Dy", 0.5881, 0.4542, 0.7555], ["La", 0.8758, 0.2733, 0.7419], ["La", 0.922, 0.9242, 0.9055], ["La", 0.9269, 0.6485, 0.1657], ["O", 0.6433, 0.1316, 0.604], ["O", 0.7847, 0.6929, 0.3015], ["O", 0.3359, 0.156, 0.2113], ["O", 0.1667, 0.5623, 0.8626]]}, "structure_after_r2scan": {"lattice_angstrom": [[11.733, 0.41, -0.366], [0.41, 11.435, 0.314], [-0.366, 0.314, 11.654]], "sites_fractional": [["Dy", 0.9133, 0.5987, 0.7818], ["Dy", 0.3535, 0.8571, 0.5922], ["Dy", 0.6244, 0.0167, 0.4194], ["La", 0.1778, 0.5434, 0.0691], ["Dy", 0.365, 0.5684, 0.3086], ["O", 0.7485, 0.4218, 0.4132], ["O", 0.588, 0.5164, 0.0973], ["Dy", 0.3532, 0.6126, 0.7797], ["O", 0.8347, 0.0682, 0.8395], ["O", 0.7904, 0.9663, 0.0747], ["O", 0.2765, 0.0459, 0.9737], ["O", 0.7841, 0.9568, 0.3252], ["O", 0.3543, 0.7483, 0.9133], ["Dy", 0.5063, 0.152, 0.7388], ["O", 0.2732, 0.9464, 0.2254], ["O", 0.4445, 0.2153, 0.4394], ["O", 0.9679, 0.8132, 0.2491], ["O", 0.7325, 0.5847, 0.7981], ["La", 0.0482, 0.1275, 0.5088], ["O", 0.5198, 0.3529, 0.6381], ["La", 0.8738, 0.7873, 0.4433], ["O", 0.5519, 0.9581, 0.25], ["Dy", 0.6322, 0.3025, 0.5062], ["O", 0.9338, 0.5429, 0.9712], ["Dy", 0.6648, 0.7223, 0.6589], ["O", 0.2736, 0.4732, 0.4319], ["Dy", 0.3443, 0.3402, 0.5592], ["Dy", 0.422, 0.8376, 0.2995], ["O", 0.2003, 0.9894, 0.5947], ["O", 0.0234, 0.5416, 0.4504], ["O", 0.5185, 0.4423, 0.3627], ["O", 0.1487, 0.6043, 0.2647], ["O", 0.681, 0.8509, 0.7826], ["La", 0.823, 0.2806, 0.2901], ["O", 0.8251, 0.631, 0.5913], ["Dy", 0.6967, 0.8423, 0.1749], ["Dy", 0.6601, 0.541, 0.2777], ["La", 0.1484, 0.1395, 0.1034], ["O", 0.9996, 0.4429, 0.715], ["O", 0.4056, 0.9825, 0.7287], ["Dy", 0.7302, 0.5532, 0.9881], ["O", 0.3055, 0.7246, 0.1576], ["O", 0.9315, 0.9906, 0.5906], ["O", 0.0789, 0.7322, 0.0299], ["O", 0.4804, 0.7336, 0.6937], ["Dy", 0.174, 0.3651, 0.7802], ["Dy", 0.889, 0.4572, 0.5382], ["Dy", 0.7737, 0.9792, 0.6816], ["O", 0.0715, 0.0844, 0.3074], ["O", 0.0774, 0.3912, 0.1711], ["Dy", 0.113, 0.4049, 0.358], ["O", 0.5748, 0.2728, 0.8624], ["O", 0.7062, 0.868, 0.5397], ["Dy", 0.2341, 0.0659, 0.7732], ["O", 0.8138, 0.4568, 0.1661], ["O", 0.5199, 0.6784, 0.2613], ["O", 0.8855, 0.1921, 0.1227], ["O", 0.9325, 0.7864, 0.7616], ["O", 0.2597, 0.4852, 0.6621], ["Dy", 0.0738, 0.8582, 0.6665], ["Dy", 0.515, 0.866, 0.8544], ["La", 0.4571, 0.3827, 0.9853], ["O", 0.1249, 0.9236, 0.8339], ["O", 0.5354, 0.8342, 0.0501], ["O", 0.4424, 0.9424, 0.4529], ["O", 0.5205, 0.5281, 0.8685], ["Dy", 0.925, 0.0036, 0.211], ["La", 0.7153, 0.1527, 0.9857], ["Dy", 0.4577, 0.6693, 0.069], ["La", 0.4528, 0.0497, 0.0815], ["O", 0.2304, 0.732, 0.6664], ["O", 0.2034, 0.2505, 0.4645], ["O", 0.7746, 0.3381, 0.6468], ["O", 0.6566, 0.2017, 0.3491], ["O", 0.5541, 0.2231, 0.1051], ["O", 0.7839, 0.7169, 0.0531], ["O", 0.3267, 0.2361, 0.7392], ["O", 0.0748, 0.7905, 0.4746], ["O", 0.55, 0.0456, 0.9059], ["Dy", 0.9417, 0.3601, 0.0394], ["Dy", 0.153, 0.7972, 0.2847], ["Dy", 0.2115, 0.8582, 0.002], ["La", 0.2969, 0.0954, 0.3788], ["O", 0.7907, 0.3491, 0.9105], ["O", 0.0728, 0.278, 0.9345], ["O", 0.0543, 0.9728, 0.0737], ["O", 0.0931, 0.198, 0.7023], ["O", 0.3097, 0.732, 0.4171], ["O", 0.3633, 0.4637, 0.1534], ["Dy", 0.4793, 0.2891, 0.2658], ["Dy", 0.1812, 0.6207, 0.5192], ["O", 0.9641, 0.3091, 0.429], ["Dy", 0.6479, 0.4125, 0.7681], ["La", 0.9207, 0.2388, 0.7782], ["La", 0.9213, 0.8715, 0.947], ["La", 0.9338, 0.6295, 0.1819], ["O", 0.6424, 0.1127, 0.6036], ["O", 0.7737, 0.6878, 0.2953], ["O", 0.3333, 0.1866, 0.2003], ["O", 0.2714, 0.4768, 0.905]]}, "run_times": ["r²SCAN and HSE06 on the channel's crystal in our DFT code (8 atoms): 8 s on 16 vCPUs (Intel Xeon).", "melt, quench and vibrations of the glass with PET-MAD, 6 runs (100 atoms): 828 to 2,396 s each on 4 vCPUs (AMD EPYC, Intel Xeon).", "r²SCAN relaxation of the glass in our DFT code, 6 runs (100 atoms): 415 to 586 s each on 16 vCPUs (AMD EPYC, Intel Xeon).", "levels of the glass in our DFT code, once with HSE06 and twice with dielectric-dependent PBE0, 6 runs (100 atoms): 268 to 704 s each on 16 vCPUs (AMD EPYC, Intel Xeon).", "melt and quench of the insulator on the channel with PET-MAD, 10 runs (270 atoms): 791 to 1,910 s each on 16 vCPUs (AMD EPYC, Intel Xeon).", "r²SCAN relaxation of the stack in our DFT code, 10 runs (366 atoms): 298 to 486 s each on 16 vCPUs (AMD EPYC, Intel Xeon)."]}